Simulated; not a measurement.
{"step": "Mo((CH3)3CN)(NH3)* → Mo((CH3)3CNH)(NH2)*", "face": "β-Mo₂N(001)", "about": "Part of a network of reactions for the thermal atomic layer deposition of Mo2N on itself. The slab was cut from the crystal at rev-vdW-DF2's lattice (a = 4.244, c = 7.987 Å), and is 10.3 Å thick, with its lowest 67% of atoms held and Mo and N outermost. In rev-vdW-DF2 it had the lowest surface energy of 12 endings with the film's own formula, of 8 low-index faces that aren't polar, each in its smallest cell. In rev-vdW-DF2's tests of this slab with Cl, CO and an adatom, a finer k-mesh than the energies' moved an energy of adsorption by up to 0.03 eV (1.3%), a wider cell (where the site was the same) by 0.01 eV (0.4%), and more held layers by 0.01 eV (0.6%), where the percentages are of those energies' mean size. In rev-vdW-DF2 3.5% of the bulk crystal's phonon modes are imaginary, down to 125i cm⁻¹, so it may distort, though this slab didn't. By that functional's static energies this ending would take up more N wherever the film is stable, so a lone fragment here binds to a face that would probably be partly covered. Vibrations are taken on a rigid slab, so by the reduced mass the stretch of a bond to one of its N, other than H's, can be a quarter or more too low. The film is taken to be this form of the crystal, though it may grow in another, or be amorphous.", "method": "Plane-wave PAW DFT in our DFT code. rev-vdW-DF2 made the structures and vibrations, from starts that learned potentials proposed, and r²SCAN+rVV10, optB88-vdW and RPBE are single points on those structures. optB88-vdW is close kin to rev-vdW-DF2, so their agreement shows little, and RPBE has no dispersion, so it binds large fragments too weakly. A star marks what is adsorbed. Each fragment is alone in its cell on a clean face, where a film that grows is crowded and rough. Energies are electronic, with no zero-point energy unless they say so. The slab is Mo72N36, with its lowest 72 atoms held, in a cell of 1.08 nm² by 30 Å, with a dipole correction. Its k-mesh is 2×2 shifted for structures and 3×3 shifted for energies, which are extrapolated from a Gaussian smearing of 0.2 eV. Each energy had a search for lower electronic states. rev-vdW-DF2's also tested for a magnet, and the other methods have spin only where it found one. Wavenumbers are with the slab held still, so by the reduced mass the stretch of a bond to one of its atoms is too low, by up to about half where that atom is much the lighter. Reactants and products are each at their lowest found, and apart, from runs that aren't among those timed here. Atoms count as bonded within 1.22 times the sum of their covalent radii plus 0.1 Å, and hollows of different stacking aren't told apart.", "search": "The learned potential PET-MAD began 18 scans and 40 guesses with the bonds half made, and refined the lowest, which it also tried at 24 other places. Another learned potential climbed from 32 copies of the lowest tops. DFT tried 4 of the lowest paths, and a lower one may exist. Moves between sites and conformers are taken to be faster than the step. One calculator jumped between all these structures, which is the likely cause of any warning on its trajectory's energy.", "known_errors": ["Against 15 barriers of small molecules on Ru, Rh, Ir and NiAl, derived from measurements (three are those of functionals that match molecular beams, one of them RPBE), the mean absolute error was 0.41 eV (46% of the mean size) in rev-vdW-DF2, 0.50 (55%) in r²SCAN+rVV10, 0.35 (39%) in optB88-vdW and 0.16 (18%) in RPBE. On average rev-vdW-DF2 put the 7 from the gas 0.56 eV (77%) too low, the 5 splittings on the surface 0.29 eV (31%) too low and the 3 recombinations 0.28 eV (22%) too high. In rev-vdW-DF2, 29 differences between them of over 0.2 eV (0.87 on average) were 58% off, and 86% had the right sign. So rev-vdW-DF2 missed our pass mark (0.2 eV and 25%, with differences under 50% off and 85% right in sign). RPBE met it. Trends between faces are barely tested. No measured case had a halogen, a precursor or a large ligand, or was on Mo or a silicide.", "In all 26 whole reactions that were checked against tabulated enthalpies (of metal halides, carbonyls and RuO₄), all four methods put the way from the gaseous precursor to the film too far uphill, by a mean 1.6 to 1.9 eV a molecule (47% to 57% of the mean size). Their spread doesn't show this error, and how it's shared among the steps is unknown.", "A random 162 steps were searched again on PET-MAD alone, about three times as hard and from another seed. In rev-vdW-DF2 its top was over 0.1 eV lower (about 14% of a typical barrier) in 24, and that much higher in 11. Only 10 of the lower ones were converged saddles that lead to the products, and those were at most 0.5 eV lower.", "As a test of the program alone, VASP made r²SCAN+rVV10 single points on the same structures for 1099 steps of smaller fragments without spin. Its barriers differed from our DFT code's by a mean 0.004 eV (0.6% of their mean size), and by at most 0.03."], "outcome": "The top is a saddle that was converged on DFT's forces, with a negative curvature along its mode. DFT relaxations from its two sides gave the structures before and after it. Those could stop at 0.05 eV/Å, so either may be a shelf and no true minimum.", "top_above_the_reactants_eV": {"rev-vdW-DF2": 1.28, "r²SCAN+rVV10": 1.29, "optB88-vdW": 1.32, "RPBE": 1.26, "range": "0.06 eV, 5% of their mean size (0.04 eV without RPBE)"}, "reaction_energy_eV": {"rev-vdW-DF2": -0.94, "r²SCAN+rVV10": -0.98, "optB88-vdW": -0.99, "RPBE": -0.89, "range": "0.10 eV, 11% of their mean size (0.05 eV without RPBE)", "signs": "agree"}, "rates": {"about": "By transition-state theory, at kT/h over the highest in free energy of the top and the two sides, with no tunnelling, diffusion or count of equivalent paths. Where two fragments meet, a constant is per site, and is to be multiplied by both coverages. The adsorbate's atoms vibrate harmonically on a rigid slab, with imaginary modes and those under 50 cm⁻¹ raised to that, which understates the entropy of what is loosely bound.", "°C": [200, 300, 400], "forward": {"rev-vdW-DF2_zero_point_change_to_the_top_eV": -0.15, "rev-vdW-DF2_prefactor_over_the_top_at_300_°C_per_s": "2.1e+12", "log10_rate_constant_per_s": {"rev-vdW-DF2": [0.2, 2.3, 3.9], "r²SCAN+rVV10": [0.1, 2.3, 3.8], "optB88-vdW": [-0.2, 2.0, 3.6], "RPBE": [0.4, 2.5, 4.0], "range": [0.6, 0.5, 0.4], "range_without_RPBE": [0.4, 0.3, 0.3]}}, "backward": {"rev-vdW-DF2_zero_point_change_to_the_top_eV": -0.17, "rev-vdW-DF2_prefactor_over_the_top_at_300_°C_per_s": "2.6e+13", "log10_rate_constant_per_s": {"rev-vdW-DF2": [-8.6, -4.6, -1.9], "r²SCAN+rVV10": [-9.1, -5.1, -2.3], "optB88-vdW": [-9.5, -5.4, -2.6], "RPBE": [-7.8, -4.0, -1.4], "range": [1.7, 1.4, 1.2], "range_without_RPBE": [0.9, 0.8, 0.7]}}}, "in_rev-vdW-DF2": {"apart": {"Mo((CH3)3CN)(NH3)*": "Mo to 4 Mo; N to 2 Mo", "Mo((CH3)3CNH)(NH2)*": "Mo to 4 Mo; N to 1 Mo (×2)"}, "along_the_path": {"before": {"eV_against_the_top_on_the_structures_mesh": -1.28, "parting_N16–H17_Å": 1.03, "forming_N15–H17_Å": 3.99, "bonded": "Mo to 4 Mo; N to 1 Mo"}, "top": {"eV_against_the_top_on_the_structures_mesh": 0.0, "parting_N16–H17_Å": 1.33, "forming_N15–H17_Å": 1.34, "bonded": "Mo to 4 Mo; N to 1 Mo"}, "after": {"eV_against_the_top_on_the_structures_mesh": -1.53, "parting_N16–H17_Å": 3.72, "forming_N15–H17_Å": 1.03, "bonded": "Mo to 4 Mo; N to 1 Mo"}}, "at_the_top": {"bonds_to_the_slab_Å": {"Mo1–Mo(s)": [2.36, 2.65, 2.66, 3.04], "N15–Mo(s)": [2.09]}, "own_bonds_Å": {"C2–C6": 1.54, "C6–C7": 1.55, "C6–C11": 1.54, "Mo1–N15": 2.11, "C6–N15": 1.49, "Mo1–N16": 2.14, "Mo1–H17": 2.06, "N15–H17": 1.34, "N16–H17": 1.33}, "bader_charge_e": -0.28, "bader_charges_e": {"Mo1": 0.67, "C2": -0.02, "C6": 0.35, "C7": 0.02, "C11": 0.01, "N15": -1.16, "N16": -1.19}, "work_function_eV": {"clean": 4.15, "with_it": 3.5}, "d_band_centre_of_the_bonded_atoms_when_clean_eV": -0.3, "largest_move_of_a_slab_atom_Å": 0.17, "wavenumbers_cm-1": "1556i 45 62 81 89 134 148 169 213 221 250 266 277 287 359 375 396 441 477 510 525 551 584 669 758 862 893 897 921 980 1012 1136 1171 1191 1290 1334 1356 1367 1391 1419 1425 1440 1446 1464 1476 1638 2717 2906 2941 2945 2971 2986 2987 3009 3030 3382 3487", "structure_Å": "Mo1 0.00 0.00 1.37; C2 1.30 -4.20 2.48; H3 0.60 -4.69 1.75; H4 1.35 -4.92 3.31; H5 2.32 -4.09 2.06; C6 0.76 -2.84 2.95; C7 1.51 -2.53 4.26; H8 2.59 -2.39 4.07; H9 1.13 -1.61 4.74; H10 1.38 -3.35 4.98; C11 -0.75 -2.95 3.25; H12 -1.13 -2.00 3.66; H13 -0.94 -3.75 3.99; H14 -1.31 -3.18 2.33; N15 1.02 -1.76 1.96; N16 1.05 0.49 3.17; H17 1.41 -0.71 2.69; H18 1.72 1.26 3.12; H19 0.63 0.44 4.10; Mo(s) 1.25 1.07 -0.32; Mo(s) -1.77 -1.84 -0.27; Mo(s) 1.14 -1.87 -0.12; Mo(s) -1.86 1.05 -0.21"}}, "doubts": ["Some of these results are doubtful; see the notes after them."], "notes_on_the_results": {"doubts": ["Mo((CH3)3CNH)(NH2)* had the program's warning on its electronic state: density in vacuum."]}, "run_times": ["a search for a fragment's poses with the learned potential PET-MAD (127 atoms): 2,417 s on 16 vCPUs (Intel Xeon).", "a search for a step's saddles with the learned potential PET-MAD (127 atoms): 3,093 s on 16 vCPUs (Intel Xeon).", "rev-vdW-DF2 search for a saddle and its ends in our DFT code, with the learned potential PET-MAD choosing the steps, 2 runs (127 atoms): 2,028 to 2,487 s each on 16 vCPUs (AMD EPYC).", "rev-vdW-DF2 relaxation of a slab in our DFT code (108 atoms): 56 s on 16 vCPUs (AMD EPYC).", "rev-vdW-DF2 single point on a slab in our DFT code, with a search for lower electronic states, 3 runs (108 to 127 atoms): 44 to 3,010 s each on 16 vCPUs (AMD EPYC, Intel Xeon).", "r²SCAN+rVV10 single point on a slab in our DFT code, with a search for lower electronic states, 2 runs (108 to 127 atoms): 206 to 743 s each on 16 vCPUs (AMD EPYC, Intel Xeon).", "optB88-vdW single point on a slab in our DFT code, with a search for lower electronic states, 2 runs (108 to 127 atoms): 107 to 294 s each on 16 vCPUs (Intel Xeon).", "RPBE single point on a slab in our DFT code, with a search for lower electronic states, 2 runs (108 to 127 atoms): 61 to 277 s each on 16 vCPUs (AMD EPYC, Intel Xeon).", "searches for saddles and their ends with a learned potential, and not DFT (127 atoms): 17 s on one shared H100.", "rev-vdW-DF2 force constants of an adsorbate by finite differences in our DFT code, 4 runs (127 atoms): 789 to 1,631 s each on 16 vCPUs (AMD EPYC, Intel Xeon)."]}